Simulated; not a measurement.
{"molecule": "AlH2(NEtMe)", "what": "The cross section and rate for the ionisation of (ethylmethylamido)dihydridoaluminium by electrons, with its polarisability, in the gas", "formula": "C3H10AlN", "ligands": {"NEtMe": "ethylmethylamido"}, "about": "Each species is calculated as one molecule in vacuum, in its lowest form found. Molecules are chosen to fill series, and some have never been made.", "series": ["The ions of MH2(NEtMe), in the gas", "The ions of Al(NEtMe)X2, in the gas", "The ions of AlH2X, in the gas", "The ions of AlH₃₋ₙ(NEtMe)ₙ, in the gas"], "method": {"structure": "The lowest form found of the neutral, a singlet, from starts that the learned potential OrbMol-v2 proposed. It was relaxed in ωB97X-D3(BJ), in PySCF.", "cross_section": "The binary-encounter-Bethe (BEB) model of Kim and Rudd (Phys. Rev. A 50, 3954), a formula with no fitted constant, on the binding and kinetic energies of Hartree–Fock orbitals from PySCF 2.15.1. Those are in def2-TZVP. The level with the largest share (99%) of the orbital that ωB97X-D3(BJ)'s ion lacks is moved to ωB97M-V's vertical ionisation energy, as is any that lies above that, and the others keep Hartree–Fock's energies, which are often too deep. The rates depend strongly on those levels, so they're rougher than the peak. It's the total over all the ions that a collision gives, but leaves out excitation followed by autoionisation. Orbitals of like energies are listed together. Atoms beyond Ne have that basis uncontracted, and SBKJC core potentials, after Huo and Kim (Chem. Phys. Lett. 319, 576). Ionisation from those cores is left out.", "on_G₀W₀'s_levels": "The same sum, on ωB97X-D3(BJ)'s orbitals in that basis, with their binding energies from PySCF's G₀W₀ (density-fitted, by analytic continuation), and with no level moved. Each estimates a band of the photoelectron spectrum, without spin–orbit coupling, though beyond about 20 eV a real band often breaks up into satellites. Levels that DFT puts deeper than 40 eV only keep DFT's energies, and are marked so. A level's make-up is Löwdin's, in the free atoms' orbitals.", "dipole_and_polarisability": "ωB97M-V without its VV10 term, in PySCF, with all electrons in x2c-TZVPPall and diffuse functions. The polarisability is the electronic part alone, from the dipole in small static fields."}, "checks_against_measurements": ["On 13 measured peak cross sections of main-group molecules (etchants, CO2 and halides of Si, Ga, Ge and Sn), BEB on Hartree–Fock's levels is off by a mean of 1.54 Å² (20.6%), and it misses the limits that were set beforehand (20% in values, 50% in their differences, and 85% of those with the right sign). Its mean signed error is -9.8%, and its largest is 3.71 Å². Its differences between related molecules are 38% off, and 10 of the 11 that are clearly not zero have the right sign. On those 13, BEB on G₀W₀'s levels is off by 22.7%, and misses the limits too. On 7 more (alcohols, oxides of nitrogen and C2H2), which are too few to judge, the two are off by 12.5% and 20.6%, or 16.1% and 19.5% with a rough value for SiMe4.", "The rates, and the cross sections away from the peak, aren't checked.", "On 240 measured photoelectron bands up to 20 eV, of 50 small closed-shell molecules with no metal (matched in order), G₀W₀ is off by a mean of 0.24 eV (1.6%) and at most 1.0 eV, which passes the limit of 3% that was set beforehand. On 58 measured first bands of closed shells, many with heavy atoms, G₀W₀ is off by a mean of 0.15 eV (1.3%) and at most 0.5 eV, which passes the limit of 3% that was set beforehand. Radicals' aren't checked.", "On 16 measured polarisabilities (of hydrides, halides, three metallocenes and OsO4), ωB97M-V is off by a mean of 0.31 Å³ (3.6%), which passes the limit of 6% that was set beforehand, as do its trends. It had no case like this one, so this counts as unchecked."], "vertical_ionisation_energy_eV": {"ωB97M-V": 8.45, "PBE0-D3(BJ)": 8.3, "r²SCAN-D4": 8.25, "B2GP-PLYP-D3(BJ)": 8.45, "CCSD(T)": 8.55}, "Hartree–Fock_orbitals_[binding_eV,kinetic_eV,electrons]": [[9.5, 39.2, 2, "moved to the ionisation energy"], [11.5, 13.7, 2], [12.3, 32.8, 2], [13.2, 30.3, 2], [13.8, 29.1, 2], [14.1, 22.7, 2], [14.7, 28.0, 2], [15.4, 27.5, 2], [16.0, 29.9, 2], [16.9, 28.2, 2], [17.9, 25.7, 2], [21.6, 36.5, 2], [24.5, 36.9, 2], [27.2, 37.1, 2], [32.1, 45.7, 2], [305.8, 436.0, 6], [422.5, 601.9, 2]], "BEB_cross_section_Å²": {"10 eV": 0.274, "12 eV": 0.69, "15 eV": 2.04, "20 eV": 5.27, "30 eV": 9.88, "50 eV": 13.5, "70 eV": 14.1, "100 eV": 13.6, "200 eV": 10.6, "500 eV": 6.12, "1000 eV": 3.69}, "its_peak": {"eV": 70, "Å²": 14.1}, "BEB_rate_coefficient_for_Maxwellian_electrons_m³_per_s": {"kT = 2 eV": {"value": 4.3e-16, "with_the_methods'_highest_and_lowest_ionisation_energies": [4.1e-16, 4.7e-16]}, "kT = 3 eV": {"value": 3.1e-15, "with_the_methods'_highest_and_lowest_ionisation_energies": [3e-15, 3.3e-15]}, "kT = 5 eV": {"value": 1.9e-14, "with_the_methods'_highest_and_lowest_ionisation_energies": [1.9e-14, 2e-14]}, "kT = 10 eV": {"value": 9.9e-14, "with_the_methods'_highest_and_lowest_ionisation_energies": [9.9e-14, 1e-13]}}, "on_G₀W₀'s_levels": {"G₀W₀_levels_[binding_eV,kinetic_eV,electrons,make-up]": [[8.8, 39.6, 2, "67% N 2p"], [11.2, 14.1, 2, "66% H 1s, 29% Al 3p"], [11.6, 34.4, 2, "32% H 1s, 32% N 2p"], [12.5, 31.0, 2, "45% C 2p, 41% H 1s"], [13.1, 30.8, 2, "54% C 2p, 34% H 1s"], [13.4, 22.5, 2, "40% H 1s, 35% C 2p"], [13.9, 28.8, 2, "61% C 2p, 34% H 1s"], [14.5, 26.2, 2, "43% C 2p, 31% H 1s"], [14.9, 30.7, 2, "55% C 2p, 21% H 1s"], [15.8, 29.1, 2, "54% C 2p, 21% H 1s"], [16.6, 25.6, 2, "44% C 2p, 23% N 2p"], [19.5, 37.4, 2, "31% H 1s, 24% C 2p"], [21.8, 38.0, 2, "37% C 2s, 31% H 1s"], [23.9, 38.2, 2, "53% C 2s, 27% H 1s"], [27.4, 46.3, 2, "41% N 2s, 28% C 2s"], [279.8, 435.5, 6, "99% C 1s", "DFT's"], [391.6, 601.4, 2, "100% N 1s", "DFT's"]], "BEB_cross_section_Å²": {"10 eV": 0.199, "12 eV": 0.685, "15 eV": 2.36, "20 eV": 6.01, "30 eV": 11.0, "50 eV": 14.8, "70 eV": 15.3, "100 eV": 14.7, "200 eV": 11.4, "500 eV": 6.54, "1000 eV": 3.93}, "its_peak": {"eV": 69, "Å²": 15.3}, "BEB_rate_coefficient_for_Maxwellian_electrons_m³_per_s": {"kT = 2 eV": 4.3e-16, "kT = 3 eV": 3.4e-15, "kT = 5 eV": 2.2e-14, "kT = 10 eV": 1.1e-13}, "agreement": "Its first level, at 8.75 eV, is 4% above ωB97M-V's vertical ionisation energy. Its peak is 9% above that on Hartree–Fock's levels, and its rate at kT = 3 eV is 8% above theirs."}, "in_ωB97M-V": {"dipole_moment_D": 1.05, "mean_polarisability_Å³": 11.5}, "atoms_in_ωB97X-D3(BJ)_Å": "Al 0.000 0.000 0.000; H -0.151 0.931 -1.273; H 1.371 -0.274 0.746; C -2.136 -1.113 3.022; C -1.431 -1.676 1.787; N -1.454 -0.792 0.627; C -2.768 -0.632 0.027; H -1.680 -0.157 3.325; H -2.058 -1.816 3.867; H -3.207 -0.935 2.838; H -0.379 -1.888 2.042; H -1.887 -2.650 1.517; H -3.488 -0.138 0.704; H -2.698 -0.016 -0.883; H -3.199 -1.610 -0.261", "run_times": ["ωB97X-D3(BJ) relaxations of a neutral species, with its vibrations, and its single points in four functionals and with spin–orbit coupling, and its ions at that structure, its Hartree–Fock orbitals and its dipole in small fields, in PySCF (15 atoms): 560 s on 4 vCPUs (Intel Xeon).", "ωB97X-D3(BJ) single points of a neutral and its cation, with the neutral's Hartree–Fock orbitals and G0W0 levels, in PySCF (15 atoms): 59 s on 4 vCPUs (Intel Xeon)."]}